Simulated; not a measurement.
{"formula": "NiRh2Ir2", "space_group": "Immm", "property": "magnetic ordering temperature, exchange couplings and magnons", "method": {"name": "r²SCAN linear response, with a classical Monte Carlo", "program": "The DFT code and UppASD 6.0.2"}, "notes": ["The spins are turned slightly, with all the electrons free to relax, and the energy is mapped on E = −Σ J e·e over pairs of unit vectors, so a positive J favours parallel spins.", "The response is on a k-mesh of 1,600 points, with 62 empty bands and a smearing of 0.1 eV.", "The model leaves out anisotropy, which can hold a collinear order against a small gain.", "The Curie–Weiss temperature is much rougher than an ordering temperature, and can have the wrong sign where couplings compete.", "A coupling's neighbours are the number of such pairs that an atom of its first site has, on average.", "The values leave out spin–orbit coupling."], "caution": "Some of these results are doubtful; see the notes after them.", "values": {"curie_temperature_K": null, "mean_field_temperature_K": null, "curie_weiss_temperature_K": 14, "model_keeps_the_order": false, "magnon_bandwidth_meV": null, "mean_spins_with_what_they_induce_μB": {"Ni": 0.42}, "chief_couplings": [{"pair": "Ni–Ni", "distance_Å": 2.68, "neighbours": 2, "J_meV": -0.04}, {"pair": "Ni–Ni", "distance_Å": 3.74, "neighbours": 2, "J_meV": 0.01}, {"pair": "Ni–Ni", "distance_Å": 4.6, "neighbours": 4, "J_meV": 0.86}, {"pair": "Ni–Ni", "distance_Å": 6.54, "neighbours": 4, "J_meV": -0.1}, {"pair": "Ni–Ni", "distance_Å": 7.03, "neighbours": 8, "J_meV": 0.09}, {"pair": "Ni–Ni", "distance_Å": 7.47, "neighbours": 2, "J_meV": 0.24}, {"pair": "Ni–Ni", "distance_Å": 7.94, "neighbours": 4, "J_meV": 0.11}, {"pair": "Ni–Ni", "distance_Å": 8.8, "neighbours": 8, "J_meV": -0.09}, {"pair": "Ni–Ni", "distance_Å": 13.29, "neighbours": 8, "J_meV": 0.21}, {"pair": "Ni–Ni", "distance_Å": 13.29, "neighbours": 2, "J_meV": 0.05}]}, "structure": {"cell": {"a": 2.683, "b": 3.737, "c": 13.295}, "sites": [["Ni", "2a", 0, 0, 0], ["Rh", "4i", 0, 0, 0.1972], ["Ir", "4i", 0, 0, 0.4038]], "relaxed_in": "r²SCAN", "starting_structure": "a calculated one from the Alexandria database"}, "ground_state": {"method": "r²SCAN", "program": "dft", "energy_above_hull_meV_per_atom": 32, "magnetic_order": "ferromagnetic", "kind_of_order_is_decided_in_this_method": false}, "notes_on_the_results": {"notes": ["In this calculation it is a metal.", "All of one atom's couplings add up to: Ni +3.75 meV. The model fades them out between 7 and 14 Å, and each sum is of the faded ones, though the chief couplings are given whole.", "Cooled in UppASD, the model ends in another collinear order, 0.56 meV per spin below this order. That gain is 23.0% of the cooled state's energy. In that state the Ni–Ni pairs at 7.03 Å that are parallel in this order have a mean cosine of −1.00, and the Ni–Ni pairs at 8.80 Å that are parallel in this order have a mean cosine of −1.00.", "In a classical Monte Carlo (UppASD) the cooled state orders at 14 K, against 19 K in mean field. Since that state isn't the collinear order that was calculated, neither of its temperatures is given as a value. Couplings from small turns may not hold so far from the calculated order, so they suggest only that turning some spins would lower it. Moments this small change their size as they turn, which the model leaves out, so the temperatures may be wrong by a factor of two or more.", "The remaining notes are on the crystal's structure and ground state.", "The magnetic order is undecided, since the lowest states are too close to rank with confidence. DFT often gives a metal weak moments that the real one lacks, so this one's may not be real."]}, "run_times": {"this_property": ["r²SCAN single point (5 atoms, 240 k-points, spin-polarised, light settings): 9 s on 4 vCPUs (AMD EPYC).", "r²SCAN single point with exchange couplings (5 atoms, 1,600 k-points, spin-polarised): 16 min on 16 vCPUs (Intel Xeon).", "UppASD, classical Heisenberg Monte Carlo temperature scan with the model's ground state (1 spin and 85 couplings per cell, supercells of some thousands of spins): 42 s on 16 vCPUs (AMD EPYC).", "Together these used 4.4 vCPU-hours."]}}